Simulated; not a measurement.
{"series": "Core levels after adsorption of the compounds MCl5 on Si(100)-(2×1), with one H on each dimer atom", "what_changes": "the central atom M", "about": "These values are gathered from the members' own records, and the series may have further members that aren't given here. A pair of members is compared in the methods that have both. The methods disagree on it if two put it in opposite orders, each by more than any stated margin, and it's otherwise too close to tell if one is within that margin. Signs are counted likewise. A percentage is null where the mean size is within the margin. Agreement between methods doesn't show that they're right.", "quantities": [{"quantity": "shift of the named atom's line from the free molecule's, in eV", "methods_and_checks": ["Plane-wave PAW DFT in VASP 6.6.1, as the difference of total energies with and without a core hole, corrected on a surface for the hole's periodic images. Each functional takes the same structure, which r²SCAN+rVV10 in our DFT code relaxed, mostly from a learned potential's proposal. Each element's binding energies are tied to one measured line, so the functionals' agreement on their size shows little, and it's their changes between members that test them. The runs have a frozen core, and on our test molecules r²SCAN's 2p shifts of Al, Si, P and S were on average 6 to 7% larger than all-electron PySCF's, by up to 0.6 eV, and some metals' were off by as large a share or more. A small shift whose initial- and final-state parts nearly cancel can be off by a larger one. A member with unlike atoms of an element gives the sort that its note names. Unless the quantity names an element, that atom can be of another element from one member to the next, as the one that binds comes first. Outside metals each face has its own zero, its vacuum level, so a change of binding energy between faces includes that of their potentials, and spectra wouldn't show it as it stands. Members can differ in their site and coverage, and their own records have the known errors."], "members": [{"member": "NbCl5", "note": "3d5/2 of Nb in NbCl5, bonded to H and 5 Cl; counted from free NbCl5's Nb bonded to 5 Cl; its own record has a doubt; its sort is unchecked against measurements. Its energy was slow to settle, probably as electrons drifted into a level that the hole pulls down, so every functional's value may include some or all of that transfer. Its values, but for PBEsol's, are from a second start, which stops sooner, with less transfer of electrons, and where a transfer is real the first may be the better.", "HSE06": -2.41, "PBEsol": -2.44}, {"member": "TaCl5", "note": "4f7/2 of Ta in TaCl5, bonded to H and 5 Cl; counted from free TaCl5's Ta bonded to 5 Cl; its own record has a doubt; its sort is unchecked against measurements. Its energy was slow to settle, probably as electrons drifted into a level that the hole pulls down, so every functional's value may include some or all of that transfer. Its values, but for PBEsol's, are from a second start, which stops sooner, with less transfer of electrons, and where a transfer is real the first may be the better.", "PBEsol": -2.28}]}, {"quantity": "Cl 2p3/2 binding energy from the clean face's vacuum level, in eV", "methods_and_checks": ["Plane-wave PAW DFT in VASP 6.6.1, as the difference of total energies with and without a core hole, corrected on a surface for the hole's periodic images. Each functional takes the same structure, which r²SCAN+rVV10 in our DFT code relaxed, mostly from a learned potential's proposal. Each element's binding energies are tied to one measured line, so the functionals' agreement on their size shows little, and it's their changes between members that test them. The runs have a frozen core, and on our test molecules r²SCAN's 2p shifts of Al, Si, P and S were on average 6 to 7% larger than all-electron PySCF's, by up to 0.6 eV, and some metals' were off by as large a share or more. A small shift whose initial- and final-state parts nearly cancel can be off by a larger one. A member with unlike atoms of an element gives the sort that its note names. Unless the quantity names an element, that atom can be of another element from one member to the next, as the one that binds comes first. Outside metals each face has its own zero, its vacuum level, so a change of binding energy between faces includes that of their potentials, and spectra wouldn't show it as it stands. Members can differ in their site and coverage, and their own records have the known errors."], "members": [{"member": "NbCl5", "note": "2p3/2 of Cl in NbCl5, bonded to Nb; the mean of 4 at 203.69 and 1 at 204.41 in r²SCAN; its own record has a doubt; its sort is unchecked against measurements. At least one line's energy was slow to settle, probably as electrons drifted into a level that the hole pulls down, so every functional's value may include some or all of that transfer. At least one line's values, but for PBEsol's, are from a second start, which stops sooner, with less transfer of electrons, and where a transfer is real the first may be the better.", "HSE06": 203.88, "PBEsol": 203.79}, {"member": "TaCl5", "r²SCAN": 203.98, "HSE06": 204.01, "PBEsol": 203.94}]}]}